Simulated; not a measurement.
{"formula": "CaBi2TiO6", "space_group": "R3", "property": "electric field gradients and quadrupole couplings", "method": {"name": "r²SCAN", "program": "dft", "known_error": "In our tests on 74 crystals, 83 quadrupole couplings of various elements lay typically 10% from the measured ones, and within 25% four times in five, though small ones can be far off."}, "notes": ["The gradients are for atoms at rest. Vzz is the tensor's principal value of largest size. A coupling is the size of eQVzz/h, for the isotope's tabulated quadrupole moment Q (Stone, IAEA, INDC(NDS)-0833, 2021, and for Bi arXiv:2503.19488). A site's number counts its element's sites in the structure's order. The gradients are calculated with harder PAW data than usual, which can change the gradients at elements other than Bi by about a tenth.", "Spin–orbit coupling is left out, which can move the gradients at and beside Bi. In our tests it moved some heavy elements' by next to nothing, and Bi's in Bi₂Se₃ by over half.", "The remaining notes are on the crystal's structure and ground state.", "With spin–orbit coupling a gap in r²SCAN is usually too narrow, so it needn't be nearer the real one than the gap without."], "values": {"sites": {"Ca": {"Vzz_1e21_V_per_m2": 2.39, "asymmetry": 0.0, "isotope": "43Ca", "quadrupole_coupling_size_MHz": 2.36, "highest_NQR_line_MHz": 0.505}, "Bi1": {"Vzz_1e21_V_per_m2": -4.66, "asymmetry": 0.0, "Vzz_axis": "along c", "isotope": "209Bi", "quadrupole_coupling_size_MHz": 47.5, "highest_NQR_line_MHz": 7.92}, "Bi2": {"Vzz_1e21_V_per_m2": -51.5, "asymmetry": 0.0, "Vzz_axis": "along c", "isotope": "209Bi", "quadrupole_coupling_size_MHz": 525, "highest_NQR_line_MHz": 87.5}, "Ti": {"Vzz_1e21_V_per_m2": 3.04, "asymmetry": 0.0, "isotope": "49Ti", "quadrupole_coupling_size_MHz": 18.2, "highest_NQR_line_MHz": 3.89}, "O1": {"Vzz_1e21_V_per_m2": 5.18, "asymmetry": 0.5, "isotope": "17O", "quadrupole_coupling_size_MHz": 3.21, "highest_NQR_line_MHz": 0.92}, "O2": {"Vzz_1e21_V_per_m2": 2.89, "asymmetry": 0.57, "isotope": "17O", "quadrupole_coupling_size_MHz": 1.79, "highest_NQR_line_MHz": 0.509}}}, "structure": {"cell": {"a": 5.793, "c": 14.543}, "sites": [["Ca", "3a", 0, 0, 0], ["Bi", "3a", 0, 0, 0.2214], ["Bi", "3a", 0, 0, 0.7144], ["Ti", "3a", 0, 0, 0.5031], ["O", "9b", 0.031, 0.7545, 0.6047], ["O", "9b", 0.0951, 0.3396, 0.1125]], "relaxed_in": "r²SCAN", "starting_structure": "a calculated one from the Alexandria database"}, "ground_state": {"method": "r²SCAN", "program": "dft", "energy_above_hull_meV_per_atom": 64, "magnetic_order": "none"}, "notes_on_the_results": {"notes": ["By Löwdin's projections, Bi1's p orbital along the axis of Vzz holds 0.54 electrons, and the two across it 0.52 each on average; Bi2's p orbital along the axis of Vzz holds 0.65 electrons, and the two across it 0.52 each on average. These counts move charge from anions to cations, so they compare only between sites with like neighbours, and to about 0.03 electron. In our tests an imbalance of under 0.2 electron followed the gradient poorly.", "The remaining notes are on the crystal's structure and ground state.", "Without spin–orbit coupling, a wide gap in r²SCAN of an oxide of Bi is typically within about 10% of the measured edge of absorption."]}, "run_times": {"this_property": ["r²SCAN single point with electric field gradients (10 atoms, 320 k-points, 800 eV cutoff): 28 s on 4 vCPUs (AMD EPYC).", "r²SCAN single point (10 atoms, 320 k-points): 18 s on 4 vCPUs (AMD EPYC).", "Together these used 3.1 vCPU-minutes."]}}